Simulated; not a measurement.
{"formula": "BaAgScSe3", "space_group": "Cmcm", "property": "effective masses", "method": {"name": "r²SCAN+rVV10 without spin–orbit coupling or phonons, as the bare bands' conductivity masses, averaged over each edge's carriers at 300 K", "program": "The DFT code and BoltzTraP2 26.3.1", "known_error": "In our tests against HSE06 with spin–orbit coupling, r²SCAN's mean masses were 8% off for the electrons of 12 semiconductors and 13% off for the holes of nine, which were mostly too light."}, "notes": ["A carrier's mass is the harmonic mean over directions.", "The distance to the next band is the least at one k-point, among the states within 0.1 eV of the edge.", "Coordinates of k are in the reciprocal axes of the conventional cell.", "The remaining notes are on the crystal's structure and ground state.", "r²SCAN+rVV10 puts Cu's and Ag's filled d levels too high, so such a compound's gap is typically 0.6 to 1.1 eV too narrow, and can close."], "caution": "The crystal's structure or ground state is in some doubt; see the notes after the results.", "structure": {"cell": {"a": 4.149, "b": 13.963, "c": 10.398}, "sites": [["Ag", "4c", 0, 0.4651, 0.25], ["Ba", "4c", 0, 0.7517, 0.25], ["Sc", "4a", 0, 0, 0], ["Se", "4c", 0, 0.0759, 0.25], ["Se", "8f", 0, 0.3679, 0.0404]], "relaxed_in": "r²SCAN+rVV10", "starting_structure": "a calculated one from the Alexandria database"}, "values": {"electron_mass_mₑ": 0.88, "electron_masses_by_direction_mₑ": {"along a": 0.45, "along b": 1.6, "along c": 1.7}, "electron_density_of_states_mass_mₑ": 1.0, "effective_density_of_conduction_states_at_300_K_per_cm3": 2.5e+19, "conduction_bottom_at": "zone-boundary point k = (0, 1, 0)", "distance_to_the_next_conduction_band_eV": 0.08, "hole_mass_mₑ": 0.6, "hole_masses_by_direction_mₑ": {"along a": 0.32, "along c": 0.85, "along b": 1.4}, "hole_density_of_states_mass_mₑ": 0.67, "effective_density_of_valence_states_at_300_K_per_cm3": 1.4e+19, "valence_top_at": "Γ", "distance_to_the_next_valence_band_eV": 0.04}, "ground_state": {"method": "r²SCAN+rVV10", "program": "dft", "energy_above_hull_meV_per_atom": 27, "magnetic_order": "none"}, "notes_on_the_results": {"notes": ["The remaining notes are on the crystal's structure and ground state.", "The crystal lies 27 meV per atom above another structure of this formula, one from OQMD in space group Pnma."]}, "run_times": {"this_property": ["r²SCAN+rVV10 single point with band energies, 6 runs (12 atoms, 48 k-points): from 9 s (bands at 42 k-points) to 24 s (bands at 320 k-points) on 16 vCPUs (AMD EPYC), summing to 1.9 min.", "BoltzTraP2, band interpolation and Boltzmann transport (12 atoms, 5 bands, 503 irreducible k-points): 13 s on 4 vCPUs (AMD EPYC).", "Together these used 31 vCPU-minutes."]}}